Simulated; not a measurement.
{"property": "core-level binding energies and their shifts (XPS)", "surface": "bare W(110)", "species": "WCl6 (tungsten hexachloride), after a reaction on the surface. It is split into Cl4W (bonded to the surface's W) and 2 × Cl (bonded to the surface's W). Within the adsorbate 2 W–Cl bonds opened.", "structure_from": "r²SCAN+rVV10 in our DFT code relaxed it, after a search with a learned potential. That search was for the whole adsorbate and met this product on the way, so other products may lie lower, and the barrier to it wasn't calculated. In that functional it lies at -8.74 eV from the clean slab and the free adsorbate.", "series": ["Core levels of the products of the adsorption of compounds of W on bare W(110), changing the ligands", "Core levels of the products of the adsorption of WCl6 on the close-packed faces of bare metals, changing the metal", "Core levels of the products of the adsorption of WCl6 on the metals, nitrides and oxides that meet in selective deposition, changing the surface"], "slab": "The slab was cut from the bulk crystal, with 4 atomic layers. The lowest 2 are held at the bulk's places. Here its cell has 65 W and 6 Cl in all, on 1.13 nm², which makes 0.88 of the added species per nm².", "definition": "A binding energy is the energy that takes one electron out of that atom's core shell, with the other electrons relaxed and the nuclei held, as in the main line of an X-ray photoelectron spectrum (XPS). It counts from the Fermi level. For a shift from a gas, the clean face's work function is added. A shift is this line less the other, so that a positive one is a higher binding energy. Its initial-state part is the change in the depth of the shell's Kohn–Sham level without a hole, and its final-state part is the rest, which is negative where the hole is better screened. Satellites, multiplets and vibrations are left out.", "method": "Plane-wave PAW DFT in VASP 6.6.1, in r²SCAN, RPBE and PBEsol, all on that one structure, with a cutoff of 450 eV, real-space projectors, Gaussian smearing of 0.15 eV, a Γ-centred 3×3 mesh, and the Coulomb kernel cut off across the vacuum. The PAW files are W_sv_GW and Cl_GW. Each energy is the difference of two self-consistent total energies, with and without the hole (ΔSCF). The hole is spherical and has no spin, and the rest of the core is frozen. The runs have no spin. The electron goes to the Fermi level. Our own classical correction, for a charge and its mirror image with the calculated dipole, takes out the repulsion of the hole's periodic images. Charges are Bader's, from critic2, and count the hole's own. They're only a rough guide to a shift, since a hole makes its atom's basin swell, and the border between two atoms of one element moves easily. So a species' gain of Bader electrons overstates what the hole draws from the slab, most of all where its atom is bonded to the surface. A bond here is a distance within about 0.4 Å of the sum of two covalent radii.", "scale": "The calculation gives only differences, so each functional is made to match one measured line of each element, which no shift depends on: W 4f7/2 at 31.4 eV from the Fermi level in tungsten (as given by the X-Ray Data Booklet); Cl 2p3/2 at 207.39 eV in HCl gas (as given by Beach, 1985).", "known_errors": "Our lab check was on faces of metals, clean and with atoms or small molecules. r²SCAN missed 19 measured shifts of the substrate's own top atoms by 0.07 eV on average, or 20% of their mean size (RPBE by 0.06 eV and PBEsol by 0.06 eV), and by 0.1 at most, and had the right sign in 15 of the 15 of 0.2 eV or more. It missed 34 binding energies by 0.20 eV on average, or 0.05% (RPBE by 0.26 eV and PBEsol by 0.27 eV), and by 0.7 at most. In a change of those from one species or surface to another it missed by 0.29 eV, or 23% of the changes' mean size. That met our own marks. It had no case like this one, with such a species on this sort of substrate, so these values' errors may be larger. A transition metal's own line in a compound is less sure: r²SCAN missed 6 measured shifts of Ti, Cr, Fe and Co between gases by 0.45 eV on average, or 18% (HSE06 by 0.30 eV). On the molecules by which we chose the PAW files, r²SCAN's shifts differed on average from those of all-electron PySCF, whose whole core relaxes, by 0.07 eV for W (1%; 4 molecules; 0.03 eV in the final-state part alone) and 0.09 eV for Cl (3%; 7 molecules; 0.03 eV in the final-state part alone). In tests on Al, Cu or Ru, a line moved by 0.02 eV on average and 0.07 at most with the holes twice as far apart, at the same coverage (6 holes, in PBEsol); by 0.01 eV on average and 0.02 at most with a finer k-mesh (6 holes, in PBEsol); by 0.04 eV on average and 0.14 at most with a cutoff of 600 eV and exact projectors (6 holes, in r²SCAN). At the top of a tall species the holes' distance moved one by 0.11 eV. No thicker slab of a metal was tested. No shift of a surface species from a free molecule was checked against measurements, and such a one also has the error of the face's vacuum level. The lines are for this coverage, and include the field of the species in the other cells. In three PBEsol tests outside metals, a quarter of the coverage moved a line by 0.14 to 0.37 eV, or 14 to 27% of the species' change to the vacuum level. A line also depends on its structure: bonds 0.02 Å shorter moved one molecule's Hf 4f by 0.22 eV.", "substrate": {"about": "Its own lines are of a hole in a supercell of 64 atoms of the bulk crystal, at the slab's calculated lattice. The scales' crystals have lattices of their own, so even a pure metal's line can differ a little from the one that sets its scale.", "binding_energy_eV": {"W 4f7/2": {"r²SCAN": 31.39, "RPBE": 31.39, "PBEsol": 31.39}}, "clean_face's_work_function_eV": {"r²SCAN": 4.92, "RPBE": 4.68, "PBEsol": 4.92}, "work_function_with_the_species_in_r²SCAN_eV": 4.42}, "lines": [{"line": "W 4f7/2", "atom": "W1", "which_is": "W in Cl4W, bonded to 4 Cl, and to 4 W of the surface", "atoms_like_it_with_itself": 1, "bond_lengths_ang": {"Cl": [2.38, 2.4, 2.4, 2.59], "surface W": [2.57, 2.67, 2.95, 3.05]}, "height_over_the_clean_face's_outermost_heavy_atom_ang": 2.1, "binding_energy_eV": {"r²SCAN": 31.64, "RPBE": 31.65, "PBEsol": 31.66}, "shifts": [{"from": "the substrate's own line", "eV": {"r²SCAN": 0.25, "RPBE": 0.26, "PBEsol": 0.26}, "initial-state_part_in_r²SCAN_eV": 0.69, "final-state_part_in_r²SCAN_eV": -0.44}, {"from": "free WCl6's W bonded to 6 Cl", "eV": {"r²SCAN": -6.61, "RPBE": -6.32, "PBEsol": -6.05}, "initial-state_part_in_r²SCAN_eV": -3.57, "final-state_part_in_r²SCAN_eV": -3.04}], "in_r²SCAN": {"bader_charge_without_and_with_the_hole_e": [0.93, 0.53], "species'_gain_of_bader_electrons_with_the_hole": 1.24, "correction_for_the_hole's_images_already_included_eV": 0.0}}, {"line": "Cl 2p3/2", "atom": "Cl2", "which_is": "Cl, bonded to 3 W of the surface", "atoms_like_it_with_itself": 2, "bond_lengths_ang": {"surface W": [2.49, 2.56, 2.59]}, "height_over_the_clean_face's_outermost_heavy_atom_ang": 1.9, "binding_energy_eV": {"r²SCAN": 199.53, "RPBE": 199.58, "PBEsol": 199.62}, "shifts": [{"from": "free WCl6's Cl bonded to W", "eV": {"r²SCAN": -1.24, "RPBE": -1.32, "PBEsol": -1.15}, "initial-state_part_in_r²SCAN_eV": 0.98, "final-state_part_in_r²SCAN_eV": -2.22}], "in_r²SCAN": {"bader_charge_without_and_with_the_hole_e": [-0.64, -0.12], "species'_gain_of_bader_electrons_with_the_hole": 0.56, "range_of_the_like_atoms'_initial-state_shifts_from_this_one_eV": [0.0, 0.13], "correction_for_the_hole's_images_already_included_eV": 0.0}}, {"line": "Cl 2p3/2", "atom": "Cl3", "which_is": "Cl in Cl4W, bonded to W, and to 2 W of the surface", "atoms_like_it_with_itself": 1, "bond_lengths_ang": {"W": [2.59], "surface W": [2.6, 2.63]}, "height_over_the_clean_face's_outermost_heavy_atom_ang": 2.2, "binding_energy_eV": {"r²SCAN": 199.43, "RPBE": 199.46, "PBEsol": 199.49}, "shifts": [{"from": "free WCl6's Cl bonded to W", "eV": {"r²SCAN": -1.35, "RPBE": -1.44, "PBEsol": -1.28}, "initial-state_part_in_r²SCAN_eV": 0.9, "final-state_part_in_r²SCAN_eV": -2.25}], "in_r²SCAN": {"bader_charge_without_and_with_the_hole_e": [-0.62, -0.1], "species'_gain_of_bader_electrons_with_the_hole": 0.64, "correction_for_the_hole's_images_already_included_eV": 0.0}}, {"line": "Cl 2p3/2", "atom": "Cl4", "which_is": "Cl in Cl4W, bonded to W, and to W of the surface", "atoms_like_it_with_itself": 3, "bond_lengths_ang": {"W": [2.4], "surface W": [2.57]}, "height_over_the_clean_face's_outermost_heavy_atom_ang": 2.6, "binding_energy_eV": {"r²SCAN": 199.02, "RPBE": 199.07, "PBEsol": 199.09}, "shifts": [{"from": "free WCl6's Cl bonded to W", "eV": {"r²SCAN": -1.76, "RPBE": -1.83, "PBEsol": -1.68}, "initial-state_part_in_r²SCAN_eV": 0.26, "final-state_part_in_r²SCAN_eV": -2.02}], "in_r²SCAN": {"bader_charge_without_and_with_the_hole_e": [-0.61, -0.07], "species'_gain_of_bader_electrons_with_the_hole": 0.74, "range_of_the_like_atoms'_initial-state_shifts_from_this_one_eV": [-0.06, 0.04], "correction_for_the_hole's_images_already_included_eV": -0.01}}, {"line": "W 4f7/2", "atom": "W5", "which_is": "surface W bonded to 10 W, and to Cl and W of the species", "atoms_like_it_with_itself": 4, "bond_lengths_ang": {"W": "2.69 to 3.19", "species Cl": [2.56], "species W": [2.95]}, "height_over_the_clean_face's_outermost_heavy_atom_ang": 0.1, "binding_energy_eV": {"r²SCAN": 31.38, "RPBE": 31.38, "PBEsol": 31.38}, "shifts": [{"from": "the substrate's own line", "eV": {"r²SCAN": -0.01, "RPBE": -0.01, "PBEsol": -0.01}, "initial-state_part_in_r²SCAN_eV": 0.13, "final-state_part_in_r²SCAN_eV": -0.14}], "in_r²SCAN": {"bader_charge_without_and_with_the_hole_e": [0.29, -0.31], "range_of_the_like_atoms'_initial-state_shifts_from_this_one_eV": [-0.25, 0.03], "correction_for_the_hole's_images_already_included_eV": 0.0}}, {"line": "W 4f7/2", "atom": "W6", "which_is": "surface W bonded to 10 W, and to Cl of the species", "atoms_like_it_with_itself": 7, "bond_lengths_ang": {"W": "2.64 to 3.24", "species Cl": [2.49]}, "height_over_the_clean_face's_outermost_heavy_atom_ang": 0.0, "binding_energy_eV": {"r²SCAN": 31.25, "RPBE": 31.25, "PBEsol": 31.26}, "shifts": [{"from": "the substrate's own line", "eV": {"r²SCAN": -0.15, "RPBE": -0.14, "PBEsol": -0.13}, "initial-state_part_in_r²SCAN_eV": 0.02, "final-state_part_in_r²SCAN_eV": -0.17}], "in_r²SCAN": {"bader_charge_without_and_with_the_hole_e": [0.18, -0.38], "range_of_the_like_atoms'_initial-state_shifts_from_this_one_eV": [-0.09, 0.07], "correction_for_the_hole's_images_already_included_eV": 0.0}}], "agreement_of_the_functionals": {"shifts_whose_sign_they_agree_on": 6, "shifts_whose_sign_they_disagree_on": 0, "other_shifts_within_0.1_eV_of_zero_in_one_or_more": 1, "their_mean_span": "0.15 eV, or 9% of the shifts' mean size"}, "clean_face's_top_atoms'_binding_energies_in_r²SCAN_eV": ["W bonded to 10 W, 0.0 Å deep: 31.16", "W bonded to 14 W, 2.2 Å deep: 31.40"], "structure": {"about": "In Å, with z along the outward normal. The atoms with lines are numbered, and the rest of the species and the slab's nearest atoms follow.", "cell_ang": [[10.951, 0.0, 0.0], [-3.65, 10.325, 0.0], [0.0, 0.0, 20.0]], "atoms": ["W1 0.00 0.00 0.00", "Cl2 -1.70 -4.88 -0.19", "Cl3 2.02 1.61 0.13", "Cl4 -1.79 1.51 0.56", "W5 1.64 -1.41 -2.02", "W6 -3.82 -1.44 -2.07", "Cl -1.63 -1.68 0.52", "Cl -5.12 -0.48 -0.18", "Cl 1.75 -1.53 0.53", "W -3.00 -3.95 -2.10", "W -1.98 -6.59 -2.07", "W -1.12 -1.41 -1.98", "W -1.96 1.22 -1.99", "W 0.76 1.25 -2.11", "W -4.76 1.24 -2.07", "W -6.62 -1.38 -2.07", "W -0.17 -4.02 -2.09", "W 3.44 1.23 -2.05", "W -4.76 -2.67 -4.25", "W -2.92 -0.10 -4.22", "W 2.53 -3.97 -2.11", "W 0.71 -2.66 -4.25", "W 2.55 -0.09 -4.24", "W -2.03 -2.69 -4.26", "W -5.67 -0.09 -4.23", "W 3.44 -2.67 -4.27", "W -5.68 -3.97 -2.10", "W -0.19 -0.10 -4.26", "W -4.76 -6.51 -2.15", "W -2.87 3.74 -2.12"]}, "run_times": ["the ground state of a slab in VASP, in PBEsol and then RPBE and then r²SCAN (71 atoms): 3,950 s on 16 vCPUs (Intel Xeon).", "a core hole of a slab in VASP, in PBEsol and then RPBE and then r²SCAN, 6 runs (71 atoms): 3,274 to 10,328 s each on 16 vCPUs (AMD EPYC, Intel Xeon)."]}